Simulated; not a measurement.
{"formula": "Sc2Se3", "space_group": "Fddd", "property": "core-level shift in X-ray photoemission", "of": {"line": "Se 3d", "reference": "2H-NbSe₂, in space group 194"}, "method": {"name": "r²SCAN without spin–orbit coupling, with a core electron taken out of one atom in a supercell of 60 atoms, and the valence electrons relaxed (ΔSCF). Our own script subtracts the reference crystal's result", "program": "VASP 6.6.1, with our DFT code and pydefect 0.10.1 for a charged supercell's images", "known_error": "In our tests on 31 lines of mostly covalent crystals with a gap and no oxygen or halogen, it missed the measured shifts by 0.3 eV on average, usually too high, and by about 0.9 in diamond, AlN and ZnS, while in ionic oxides most shifts were about 1 eV too high."}, "notes": ["The hole leaves the supercell charged. The screening part includes a correction of +0.22 eV for its periodic images, with the electrons' permittivity of 8.3 to 8.5 that our DFT code gives in r²SCAN.", "Counted from the valence band's top, as the known error's measurements of such crystals are too, a shift tells as much of that top as of the atom's charge. Counted from the Fermi level, as most spectra are, the line would lie higher by up to that top's real distance from the conduction band. The top is r²SCAN's, whose error differs between kinds of state, so a small shift between two crystals with unlike tops may be the functional's.", "The sites of Se are numbered as the structure lists them, and a value without a site is the mean over its atoms.", "A positive shift is a higher binding energy than the reference's. The initial-state part is from the level's depth in the ground state, and the screening part is positive where the hole is screened less well than in the reference. Satellites, vibrations and surfaces are left out.", "The level's depth is from the crystal's own cell, and the screening part from two runs of the supercell with the same settings, with the hole and without. There the hole's atom is a species of its own, and the others may have softer PAW files.", "The reference was calculated at its measured structure."], "values": {"binding_energy_from_the_valence_band_top_eV": 53.05, "binding_energy_shift_eV": -0.05, "initial_state_part_eV": -0.72, "screening_part_eV": 0.67, "binding_energy_from_the_valence_band_top_by_site_eV": {"Se1": 53.03, "Se2": 53.06}, "binding_energy_shift_by_site_eV": {"Se1": -0.07, "Se2": -0.04}, "initial_state_part_by_site_eV": {"Se1": -0.74, "Se2": -0.7}, "screening_part_by_site_eV": {"Se1": 0.67, "Se2": 0.66}, "counted_from": "the valence band's top", "reference_counted_from": "the Fermi level"}, "structure": {"origin_choice": 2, "cell": {"a": 7.724, "b": 10.88, "c": 23.077}, "sites": [["Sc", "16g", 0.125, 0.125, 0.042], ["Sc", "16g", 0.125, 0.125, 0.3762], ["Se", "16e", 0.3704, 0.125, 0.125], ["Se", "32h", 0.1198, 0.3722, 0.2066]], "relaxed_in": "r²SCAN", "starting_structure": "a calculated one from the Materials Project"}, "ground_state": {"method": "r²SCAN", "program": "our DFT code", "energy_above_hull_meV_per_atom": 0, "magnetic_order": "none"}, "notes_on_the_results": {"notes": ["The remaining notes are on the crystal's structure and ground state.", "At its size, the gap in r²SCAN is typically 20 to 40% too narrow, by our tests, and can be under half the real one."]}, "run_times": {"this_property": ["Our DFT code, r²SCAN DFPT permittivity and Born charges with their ground state (20 atoms, 96 k-points, further k-points of its own for the field's response): 72 s on 16 vCPUs (AMD EPYC).", "pydefect, image-charge correction: 2 s on 4 vCPUs (AMD EPYC).", "Its runs, timed or not, include those on its reference."]}}